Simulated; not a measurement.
{"formula": "Zn6VO4(PO4)3", "space_group": "P1", "property": "Seebeck coefficient against doping and temperature", "of": {"carriers": "electrons"}, "method": {"name": "Boltzmann equation at a constant relaxation time, on r²SCAN's bands with spin–orbit coupling", "program": "The DFT code and BoltzTraP2 26.3.1", "known_error": "In our only tests with gaps over 1 eV in r²SCAN, on three oxides and TiCoSb, whose gaps reach 2.2 eV, it fell short of all 14 measured coefficients, typically by a third."}, "notes": ["BoltzTraP2 interpolated the bands from 118 k-points that symmetry leaves distinct, and misses further points near the edges by about 2 meV.", "Each mass is that of one parabolic band with as many electrons and the same conductivity or Seebeck coefficient.", "While one sign of carrier conducts, the coefficient depends on how the relaxation time changes with energy, and not on its length. The second set of values has scattering in proportion to the density of states, which in doped crystals missed measurements by more, nearly always falling short, and sometimes had the wrong sign.", "The highest power factor is sought among the dopings of 10¹⁷ to 10²¹ per cm³ that give the coefficient the carriers' own sign, and leave the Fermi level within 0.5 eV of the gap.", "Doping only moves the Fermi level in the static crystal's bands, which is crude at 10²¹ per cm³. Phonon drag and polarons are left out, and whether the crystal can be so doped or so heated isn't calculated.", "The remaining notes are on the crystal's structure and ground state.", "In our tests on thirteen oxides of pentavalent V, the gap in r²SCAN was from 13% narrower than the measured one to 30% wider, and more often wider."], "caution": "Some of these results are doubtful; see the notes after them.", "values": {"net_doping_per_cm3": [1e+18, 1e+19, 1e+20, 1e+21], "seebeck_coefficient_microvolt_per_K": {"300 K": [-730, -532, -333, -128], "600 K": [-762, -564, -365, -160], "900 K": [-778, -579, -380, -176]}, "seebeck_coefficient_with_scattering_by_density_of_states_microvolt_per_K": {"300 K": [-732, -533, -335, -132], "600 K": [-756, -558, -358, -151], "900 K": [-780, -583, -384, -182]}, "seebeck_coefficient_by_axis_microvolt_per_K": {"best conducting": {"300 K": [-734, -536, -337, -130], "600 K": [-763, -564, -365, -160], "900 K": [-777, -579, -380, -175]}, "second": {"300 K": [-672, -473, -274, -78], "600 K": [-743, -545, -347, -154], "900 K": [-778, -581, -383, -186]}, "third": {"300 K": [-687, -489, -291, -111], "600 K": [-772, -574, -376, -183], "900 K": [-802, -605, -407, -208]}}, "conductivity_over_relaxation_time_1e18_per_ohm_m_s": {"300 K": [0.0026, 0.026, 0.25, 2.3], "600 K": [0.0017, 0.017, 0.16, 1.4], "900 K": [0.0011, 0.011, 0.11, 0.99]}, "conductivity_over_relaxation_time_by_axis_1e18_per_ohm_m_s": {"best conducting": {"300 K": [0.0071, 0.071, 0.71, 6.4], "600 K": [0.0047, 0.047, 0.47, 4.1], "900 K": [0.0032, 0.032, 0.32, 2.8]}, "second": {"300 K": [0.00039, 0.0039, 0.037, 0.23], "600 K": [0.00018, 0.0018, 0.018, 0.14], "900 K": [0.00012, 0.0012, 0.012, 0.1]}, "third": {"300 K": [0.00017, 0.0017, 0.017, 0.11], "600 K": [0.0001, 0.001, 0.0099, 0.086], "900 K": [7.4e-05, 0.00074, 0.0073, 0.067]}}, "fermi_level_above_the_conduction_band_bottom_eV": {"300 K": [-0.17, -0.11, -0.05, 0.02], "600 K": [-0.39, -0.27, -0.15, -0.02], "900 K": [-0.62, -0.44, -0.26, -0.07]}, "conductivity_mass_in_electron_masses": {"300 K": [11, 11, 11, 12], "600 K": [17, 17, 17, 19], "900 K": [25, 25, 25, 29]}, "seebeck_mass_in_electron_masses": {"300 K": [6.3, 6.2, 6.1, 4.9], "600 K": [4.0, 4.0, 4.0, 3.4], "900 K": [3.0, 3.0, 3.0, 2.6]}, "highest_power_factor_over_relaxation_time_1e10_W_per_m_K2_s": {"300 K": 4.4, "600 K": 4.0, "900 K": 3.1}, "doping_at_that_power_factor_per_cm3": {"300 K": 5e+20, "600 K": 7e+20, "900 K": 7e+20}, "seebeck_coefficient_at_that_power_factor_microvolt_per_K": {"300 K": -191, "600 K": -199, "900 K": -204}, "gap_of_these_bands_eV": 3.81}, "structure": {"cell": {"a": 5.323, "b": 8.305, "c": 8.361, "alpha": 74.06, "beta": 71.95, "gamma": 89.96}, "sites": [["Zn", "1a", 0, 0, 0], ["Zn", "1a", 0.0181, 0.466, 0.6331], ["Zn", "1a", 0.3714, 0.9214, 0.2596], ["Zn", "1a", 0.5797, 0.5081, 0.9887], ["Zn", "1a", 0.9057, 0.9586, 0.627], ["Zn", "1a", 0.9702, 0.4393, 0.2464], ["V", "1a", 0.3995, 0.2421, 0.39], ["P", "1a", 0.1358, 0.6871, 0.8657], ["P", "1a", 0.5656, 0.1793, 0.8752], ["P", "1a", 0.8088, 0.7451, 0.3808], ["O", "1a", 0.0413, 0.8613, 0.2231], ["O", "1a", 0.0338, 0.8656, 0.8357], ["O", "1a", 0.1657, 0.6335, 0.7027], ["O", "1a", 0.2455, 0.0415, 0.4345], ["O", "1a", 0.2663, 0.3151, 0.5611], ["O", "1a", 0.2661, 0.1815, 0.9314], ["O", "1a", 0.3289, 0.3766, 0.2096], ["O", "1a", 0.3839, 0.6917, 0.9183], ["O", "1a", 0.5739, 0.7372, 0.3154], ["O", "1a", 0.6366, 0.0666, 0.0383], ["O", "1a", 0.6896, 0.1185, 0.7163], ["O", "1a", 0.6938, 0.3622, 0.8342], ["O", "1a", 0.7308, 0.2409, 0.3341], ["O", "1a", 0.7538, 0.8056, 0.5417], ["O", "1a", 0.9083, 0.5656, 0.4214], ["O", "1a", 0.9125, 0.5653, 0.0258]], "relaxed_in": "r²SCAN", "starting_structure": "a calculated one from the Materials Project"}, "ground_state": {"method": "r²SCAN", "program": "dft", "energy_above_hull_meV_per_atom": 5, "magnetic_order": "none"}, "notes_on_the_results": {"notes": ["The electrons are so heavy that they may hop rather than move in bands, which the calculation assumes.", "The bands have a gap of 3.81 eV, against a gap of 3.81 eV without spin–orbit coupling.", "Within 0.3 eV of their bottom, the conduction bands have minima at the zone-boundary point k = (0.5, −0.5, 0) (one valley) and at the zone-boundary point k = (0.5, −0.5, 0) (one valley, 0.12 eV higher). Here k is in the reciprocal axes of the conventional cell. Valleys with a barrier of under 15 meV between them count as one.", "The values without an axis are for grains of all orientations side by side. In so low a symmetry the axes are the conductivity's principal ones, which are found anew at each doping and temperature. It can conduct under 5% as well along the second and along the third as it does at best, so the coefficient there is of little use."]}, "run_times": {"this_property": ["r²SCAN+SOC single point with band energies, 2 runs (26 atoms, 36 k-points): 1.7 min (bands at 68 k-points) and 2.7 min (bands at 90 k-points) on 16 vCPUs (Intel Xeon).", "BoltzTraP2, band interpolation and Boltzmann transport (26 atoms, 34 bands, 118 irreducible k-points): 6 s on 4 vCPUs (AMD EPYC).", "BoltzTraP2, band interpolation and search for valleys (26 atoms, 34 bands, 118 irreducible k-points): 2 s on 4 vCPUs (AMD EPYC).", "Together these used 71 vCPU-minutes."]}}